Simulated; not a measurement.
{"formula": "Cs2LiCl3", "space_group": "Cmcm", "property": "band gap", "method": {"name": "HSE06, without phonons or spin–orbit coupling, but for the values that name the coupling", "program": "dft"}, "notes": ["Coordinates of k are in the reciprocal axes of the conventional cell."], "values": {"band_gap_eV": 6.63, "gap_type": "direct", "valence_top_at": "Γ", "conduction_bottom_at": "Γ", "least_direct_gap_eV": 6.63, "band_gap_with_spin_orbit_eV": 6.59}, "structure": {"cell": {"a": 4.174, "b": 23.067, "c": 7.64}, "sites": [["Cs", "4c", 0, 0.0031, 0.25], ["Cs", "4c", 0, 0.8221, 0.25], ["Li", "4c", 0, 0.6483, 0.25], ["Cl", "4c", 0, 0.202, 0.25], ["Cl", "8f", 0, 0.4115, 0.4995]], "relaxed_in": "r²SCAN+rVV10", "starting_structure": "a calculated one from the Materials Project"}, "ground_state": {"method": "r²SCAN+rVV10", "program": "dft", "energy_above_hull_meV_per_atom": 9, "band_gap_eV": 5.88, "magnetic_order": "none"}, "notes_on_the_results": {"notes": ["The valence bands are as high at the zone-boundary point k = (0, 1, 0), to within 0.01 eV.", "The gap with spin–orbit coupling is HSE06's, less the 0.04 eV that the coupling takes from the gap in r²SCAN on this structure."], "on_the_method": {"known_error": "In our tests on 19 halides to which it gave over 6 eV, HSE06 was 2 eV narrower than the measured gap on average."}}, "run_times": {"this_property": ["HSE06 single point with band energies (12 atoms, 36 k-points, bands at 3 k-points): 26 s on 16 vCPUs (Intel Xeon).", "r²SCAN single point, 2 runs (12 atoms): 9 s (36 k-points) and 19 s (135 k-points) on 4 vCPUs (Intel Xeon).", "r²SCAN single point with band energies (12 atoms, 36 k-points, bands at 55 k-points): 11 s on 16 vCPUs (Intel Xeon).", "r²SCAN single point with band energies (12 atoms, 36 k-points, bands at 8 k-points): 10 s on 4 vCPUs (Intel Xeon).", "r²SCAN+SOC single point with band energies (12 atoms, 36 k-points, with a search for the band edges over many further k-points): 16 s on 16 vCPUs (Intel Xeon).", "Together these used 17 vCPU-minutes.", "Of these, the runs added for a study of the band edges with spin–orbit coupling (methods run: r²SCAN, r²SCAN+SOC) used 9.7 vCPU-minutes.", "A calculation may also rest on runs that weren't added for it."]}}